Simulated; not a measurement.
{"formula": "ScMgRhPd", "space_group": "F-43m", "property": "Bader charges", "method": {"name": "r²SCAN, with Bader's analysis of the density", "program": "our DFT code", "known_error": "In our tests on over 100 crystals, our DFT code's and VASP's mean charges of an element differed by 0.01 e in the median, and by about 0.3 e at most, in perchlorates, where our DFT code's match a calculation with all the electrons."}, "notes": ["A Bader charge is not an oxidation state: in a salt it's usually smaller, and in an alloy it also counts how the atoms share the space.", "Our own script averages the atoms' charges, and gives any maximum of the density on a bond between two like atoms of a non-metal or metalloid to those atoms.", "Electrons between the atoms, as in an electride, count as an atom's unless the density has a maximum there."], "values": {"mean_charges_e": {"Sc": 1.6, "Mg": 1.57, "Rh": -1.68, "Pd": -1.48}, "mean_basin_volumes_Å3": {"Sc": 10.1, "Mg": 5.5, "Rh": 25.1, "Pd": 23.8}}, "structure": {"cell": {"a": 6.366}, "sites": [["Sc", "4a", 0, 0, 0], ["Mg", "4b", 0.5, 0.5, 0.5], ["Rh", "4c", 0.25, 0.25, 0.25], ["Pd", "4d", 0.75, 0.75, 0.75]], "relaxed_in": "r²SCAN", "starting_structure": "a calculated one from the Alexandria database"}, "ground_state": {"method": "r²SCAN", "program": "our DFT code", "energy_above_hull_meV_per_atom": 52, "magnetic_order": "none"}, "run_times": {"this_property": ["Our DFT code, r²SCAN single point with Bader charges (4 atoms, 15×15×15 k-mesh): 10 s on 4 vCPUs (AMD EPYC)."]}}